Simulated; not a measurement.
{"material": "amorphous Si₄₂C₄₁H₁₇ at 1.916 g/cm³", "nominal_atomic_percent": {"C": 41.0, "H": 17.0, "Si": 42.0}, "how_its_cells_were_made": "Learned potentials (NEPs) cooled 6 melts of about 117 atoms (starting temperature 3200 to 3600 K) at 7 to 120 K/ps, at the stated density. Of several coolings of each, the amorphous one of lowest energy was annealed by the learned potential PET-MAD. The amorphous ones were 6 from the NEP fitted to PBEsol. VASP, in r²SCAN+rVV10 without spin, then relaxed each glass's atoms at 0 K. Springs hindered gas molecules from forming while it was hot. The density is an input. So fast a quench leaves far more dangling bonds than a real film has, and the composition may really crystallise or unmix.", "cell": "Number 5 of 6. One cell's values scatter about the glass's.", "atoms_in_the_cell": {"C": 48, "H": 20, "Si": 50}, "structure": {"method": "A learned potential's quench, last relaxed in r²SCAN+rVV10 by our DFT code.", "cubic_cell_side_angstrom": 12.014, "positions_angstrom": {"C": [[9.01, 8.33, 11.27], [6.19, 7.89, 0.58], [5.27, 9.28, 7.95], [4.79, 0.18, 6.87], [9.58, 10.95, 6.91], [7.04, 0.08, 8.44], [11.8, 10.33, 4.66], [4.32, 11.05, 3.94], [2.42, 10.35, 7.81], [4.23, 5.76, 11.79], [6.3, 6.54, 3.77], [6.65, 10.05, 10.51], [6.5, 5.45, 9.69], [1.13, 10.99, 7.38], [3.6, 5.15, 5.63], [5.57, 3.12, 7.38], [6.49, 0.96, 11.65], [3.68, 7.71, 2.3], [7.34, 5.16, 0.44], [4.03, 1.33, 1.55], [8.17, 8.37, 8.14], [5.84, 6.29, 7.1], [6.52, 9.14, 3.28], [4.37, 11.49, 9.96], [4.53, 3.13, 10.71], [10.93, 9.83, 1.74], [3.4, 4.75, 8.75], [8.9, 7.73, 1.98], [5.76, 6.86, 9.66], [4.4, 8.37, 5.35], [2.7, 1.55, 8.3], [7.93, 10.56, 1.04], [7.05, 3.34, 2.99], [3.0, 7.35, 7.91], [4.18, 4.59, 2.75], [6.96, 10.32, 5.93], [3.03, 10.15, 3.58], [7.53, 1.29, 5.56], [3.73, 8.82, 10.61], [2.07, 3.06, 3.46], [4.77, 10.47, 0.94], [2.12, 10.71, 0.62], [6.74, 0.31, 2.7], [2.04, 0.55, 5.2], [8.93, 10.4, 4.08], [1.03, 0.21, 2.59], [4.77, 2.08, 4.44], [9.08, 8.9, 4.79]], "H": [[1.08, 5.3, 7.02], [10.41, 0.3, 3.03], [11.64, 11.88, 0.1], [11.73, 1.92, 4.47], [8.31, 2.05, 5.74], [1.02, 8.51, 9.7], [8.87, 7.54, 8.24], [9.49, 4.04, 1.8], [9.93, 7.8, 10.98], [1.69, 5.8, 3.69], [9.74, 0.51, 9.25], [11.47, 7.64, 5.72], [7.99, 4.48, 7.53], [8.85, 1.22, 1.09], [1.87, 4.3, 11.15], [1.8, 7.81, 4.47], [1.66, 1.36, 0.19], [7.57, 5.61, 9.9], [2.02, 1.66, 9.17], [0.14, 1.58, 6.99]], "Si": [[6.01, 10.88, 7.33], [8.31, 11.56, 5.5], [8.88, 11.48, 8.63], [4.99, 11.83, 2.28], [3.86, 5.92, 1.58], [10.53, 10.86, 3.32], [3.28, 9.64, 1.76], [6.56, 4.71, 7.87], [9.27, 9.33, 0.87], [3.59, 11.91, 8.34], [10.97, 8.54, 4.64], [7.53, 10.61, 2.84], [3.77, 2.7, 2.9], [0.28, 11.05, 1.14], [4.1, 3.0, 8.64], [5.09, 6.58, 5.42], [5.05, 9.74, 9.67], [6.42, 7.77, 8.13], [8.47, 9.34, 6.53], [4.93, 3.66, 5.57], [1.49, 11.12, 4.07], [6.4, 9.75, 0.32], [5.89, 4.71, 11.33], [10.86, 7.92, 2.33], [3.11, 8.34, 4.03], [4.45, 6.3, 8.47], [2.65, 4.71, 4.0], [1.45, 0.85, 6.96], [6.31, 1.35, 7.11], [6.25, 11.92, 10.19], [3.26, 4.55, 10.67], [11.46, 10.68, 6.48], [7.87, 7.87, 3.62], [4.97, 1.81, 11.95], [7.58, 0.42, 0.98], [7.89, 7.02, 0.46], [5.61, 7.81, 2.39], [2.42, 8.6, 9.22], [3.69, 8.86, 7.02], [3.96, 0.49, 5.16], [8.3, 9.42, 9.84], [1.06, 1.66, 3.88], [2.31, 0.55, 1.26], [5.97, 4.68, 3.6], [4.91, 7.41, 11.23], [2.53, 5.58, 7.22], [6.62, 1.78, 3.89], [8.01, 4.08, 1.7], [3.56, 10.55, 11.46], [5.59, 9.75, 4.72]]}}, "density": {"method": "It's an input.", "g_per_cm3": 1.92}, "pressure": {"method": "The static pressure at that density, in r²SCAN+rVV10 by our DFT code.", "known_error": "It was within 1.5 GPa of VASP's in 19 films. It depends on the quench, and isn't a prediction of a deposited film's stress.", "gpa": -5.6}, "thermal_conductivity": {"method": "Calculated by the harmonic theory of Allen and Feldman, in r²SCAN+rVV10 without spin, by our plane-wave PAW DFT code. That relaxed the cell's atoms again at its volume, to 0.003 eV/Å, and found its force constants by perturbation theory, at 500 eV and the k-point (¼, ¼, ¼). They were interpolated to 4×4×4 wavevectors. The long-ranged forces of the Born charges are left out in this cell, where the filled and empty levels at that k-point, which may be a defect's, lie within 0.5 eV, and the levels there are smeared by 0.05 eV. A mode's diffusivity sums its couplings to the others by the heat flux, and we gave that sum's delta function a Gaussian's standard deviation of 1.6 meV, which is four spacings of the lower half of the modes. The modes have Bose–Einstein statistics, and the structure is frozen at every temperature. Anharmonicity, the long free paths of sound waves, any electrons' heat and a film's interfaces are left out.", "known_error": "It failed its check, and can read far too low. For 17 films of silicon nitride, silicon and carbon at room temperature, it gave a median 0.7 of the measured value, and 0.4 to 1.0 for eight in ten. It told them apart no better than one constant does. Hydrogenated silicon came out at a third of the measured value, and a bulk diamond-like carbon at under a tenth. Three carbon films read 0.8 to 1.5 at room temperature, and 0.4 to 0.9 at 100 K.", "cautions": ["Some of these results are doubtful; see the notes after them."], "at_300_k_w_per_m_k": 0.733, "along_x_y_and_z_at_300_k_w_per_m_k": [0.453, 0.774, 0.971], "by_temperature_w_per_m_k": {"100 K": 0.324, "150 K": 0.483, "200 K": 0.596, "250 K": 0.676, "300 K": 0.733, "400 K": 0.804, "500 K": 0.845, "600 K": 0.87}, "notes_on_the_results": {"cautions": ["In this cell, halving or doubling the Gaussian changes the value at 100 K by 20%."]}}, "notes_on_the_results": {"remarks": ["The cells that count have small voids, as 4% of their volume lies over 2.5 Å from any atom."]}, "run_times": ["r²SCAN+rVV10 relaxation, perturbation theory and Allen–Feldman sums in our DFT code (118 atoms): 1,714 s on 16 vCPUs (AMD EPYC)."]}